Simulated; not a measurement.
{"formula": "FrCoBr3", "space_group": "P6_3/mmc", "property": "relaxed structure and formation energy", "method": {"name": "r²SCAN+U+rVV10 (U = 2.3 eV on Co)", "program": "dft", "known_error": "On oxides and halides with a U in our tests, it missed measured formation enthalpies by 0.03 eV per atom and volumes by 2% on average."}, "notes": ["DFT took every step of the relaxation. No distortion of lower symmetry was looked for, except any that an order of spins or orbitals brings, so the crystal may be unstable against one.", "The values with spin–orbit coupling rest on a further run, with no atom moved and the spins started along c. All the others leave it out.", "The hull is built from a list of measured and predicted phases of these elements, in the same method. Most of those were relaxed by a learned potential and then loosely by DFT, which in a few left the potential's cell as it was.", "The energies of the metals with a U, and of O₂, F₂ and Cl₂, each have a shift that is fitted to measured formation enthalpies.", "The formation energy is relative to bcc Fr (a calculated form, as the solid has never been made), Co's fitted energy and solid Br₂.", "Our list of phases has no other structure of this formula, so none was compared.", "Nearly all the compounds of Fr from which the hull is built are copies of like elements' compounds, so a missing competing phase is likelier than usual.", "Francium has no stable isotope, so this crystal is radioactive.", "Its gap is called direct or indirect in the zone of the magnetic cell, which is twice as large as the crystal's primitive cell and folds its bands.", "In our tests on five chlorides and bromides, the gap in r²SCAN with a U was up to 1.5 eV too narrow.", "With spin–orbit coupling a gap in r²SCAN+U+rVV10 is usually too narrow, so it needn't be nearer the real one than the gap without.", "r²SCAN+U+rVV10 can choose the wrong magnetic order, or give one to a crystal that really has none."], "caution": "Some of these results are doubtful; see the notes after them.", "structure": {"cell": {"a": 7.593, "c": 6.286}, "sites": [["Fr", "2c", "1/3", "2/3", 0.25], ["Co", "2a", 0, 0, 0], ["Br", "6h", 0.8415, 0.683, 0.25]], "relaxed_in": "r²SCAN+U+rVV10 (U = 2.3 eV on Co)", "before_relaxation": {"source": "a guess, made by putting other elements into another crystal's structure, with its cell estimated from like compounds, by learned potentials and a fit to DFT's volumes", "space_group": "P6_3/mmc", "cell": {"a": 7.857, "c": 6.36}, "sites": [["Fr", "2c", "1/3", "2/3", 0.25], ["Co", "2a", 0, 0, 0], ["Br", "6h", 0.8454, 0.6908, 0.25]]}}, "values": {"formation_energy_eV_per_atom": -1.256, "energy_above_hull_meV_per_atom": 0, "band_gap_eV": 2.66, "gap_is_direct": false, "least_direct_gap_eV": 2.68, "density_g_per_cm3": 5.52, "volume_Å3_per_atom": 31.39, "magnetic_order": "antiferromagnetic", "kind_of_order_is_decided_in_this_method": true, "net_moment_μB_per_formula_unit": 0.0, "formation_energy_with_spin_orbit_eV_per_atom": -1.252, "band_gap_with_spin_orbit_eV": 2.54, "dimensions_of_bonding": 3, "is_polar": false, "nearest_neighbours_Å": {"Co–Br": 2.61, "Fr–Br": 3.8}, "neighbours": {"Fr": "12 Br (6 at 3.80 and 6 at 3.89 Å) [FrBr₁₂ anticuboctahedron]", "Co": "6 Br at 2.61 Å [CoBr₆ octahedron]", "Br": "2 Co at 2.61 Å (74° apart) and 4 Fr (2 at 3.80 and 2 at 3.89 Å)"}, "shortest_distances_of_other_pairs_Å": {"Co–Co": 3.14}, "lowest_mixture_of_other_formulas": [{"formula": "Fr2CoBr4", "space_group": "Pnma", "share_of_atoms": 0.7, "formation_energy_eV_per_atom": -1.482, "structure_is_by_analogy": true}, {"formula": "CoBr2", "space_group": "P-3m1", "share_of_atoms": 0.3, "formation_energy_eV_per_atom": -0.679, "structure_is_from": "the Materials Project"}], "energy_above_that_mixture_meV_per_atom": -15}, "notes_on_the_results": {"notes": ["Through its 6 Br, Co shares faces with 2 Co. That count leaves out Fr.", "The relaxed crystal is itself among the listed phases, one built by analogy with a form of CsNiBr₃.", "Occupations of the d shells' natural orbitals, out of 1 for each spin, with U = 2.3 eV on Co: Co, majority 1.00 × 5 and minority 1.00 × 2, 0.15 × 2, 0.04.", "The electrons with a U may settle in several states, and this is the lowest that a search found in this cell."]}, "run_times": {"relaxation_and_ground_state": ["r²SCAN+U+rVV10 single point, 11 runs: from 24 s (10 atoms, 36 k-points, light settings) to 88 s (10 atoms, 150 k-points, spin-polarised) on 4 vCPUs (Intel Xeon), summing to 11 min.", "r²SCAN+U+rVV10 single point, 5 runs (spin-polarised): from 27 s (10 atoms, 6×6×6 k-mesh) to 66 s (20 atoms, 108 k-points) on 16 vCPUs (Intel Xeon), summing to 3.6 min.", "r²SCAN+U+rVV10 search for the lowest filling of the orbitals, 2 runs (spin-polarised, light settings): 75 s (20 atoms, 4 k-points) and 3.1 min (10 atoms, 12 k-points) on 4 vCPUs (Intel Xeon).", "r²SCAN+U+rVV10 relaxation (10 atoms, 36 k-points, spin-polarised, 6 steps): 97 s on 16 vCPUs (Intel Xeon).", "r²SCAN+U+rVV10 single point with band energies, 3 runs (20 atoms, spin-polarised): from 42 s (12 k-points, bands at 10 k-points) to 2.2 min (108 k-points, bands at 8 k-points) on 16 vCPUs (Intel Xeon), summing to 4.4 min.", "r²SCAN+U+rVV10+SOC single point with band energies (20 atoms, 12 k-points, bands at 10 k-points): 7.4 min on 16 vCPUs (Intel Xeon).", "r²SCAN+U+rVV10+SOC single point with band energies (20 atoms, 12 k-points, with a search for the band edges over many further k-points): 8.3 min on 32 vCPUs (AMD EPYC).", "Together these used 10 vCPU-hours."]}}